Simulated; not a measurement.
{"formula": "Ca3BiP", "space_group": "R-3c", "property": "spin–orbit splittings at the band edges", "method": {"name": "r²SCAN with spin–orbit coupling", "program": "dft", "known_error": "In our tests on 11 semiconductors with no atom heavier than tellurium, r²SCAN's split-off energies were typically 5% under the measured ones (in Carrier and Wei, arXiv:cond-mat/0403409), while its gaps are usually too narrow, and its spin splittings have had only one test against measurement (Sakano et al., arXiv:1205.3005)."}, "notes": ["The bands, and so the gap, were made self-consistent with spin–orbit coupling, with no atom moved.", "The crystal has an inversion, which with time reversal keeps every level twofold, so no band's spins are split.", "The remaining notes are on the crystal's structure and ground state.", "Without spin–orbit coupling, the gap in r²SCAN+rVV10 of a compound of Pb, Bi or Po can be far wider than the real one, as it is in PbTe and Bi₂Te₃.", "With spin–orbit coupling a gap in r²SCAN+rVV10 is usually too narrow, so it needn't be nearer the real one than the gap without."], "caution": "The crystal's structure or ground state is in some doubt; see the notes after the results.", "structure": {"cell": {"a": 7.702, "c": 18.122}, "sites": [["Ca", "18e", 0.4183, 0, 0.25], ["Bi", "6a", 0, 0, 0.25], ["P", "6b", 0, 0, 0]], "relaxed_in": "r²SCAN+rVV10", "starting_structure": "a calculated one from the Alexandria database"}, "values": {"r²SCAN_gap_without_the_coupling_eV": 1.12, "r²SCAN_gap_with_the_coupling_eV": 0.9, "valence_top_at": "Γ", "conduction_bottom_at": "Γ", "valence_spin_splitting_meV": 0, "valence_spin_splitting_coefficient_α_eV_Å": 0, "conduction_spin_splitting_meV": 0, "conduction_spin_splitting_coefficient_α_eV_Å": 0}, "ground_state": {"method": "r²SCAN+rVV10", "program": "dft", "energy_above_hull_meV_per_atom": 29, "magnetic_order": "none"}, "notes_on_the_results": {"notes": ["Without the coupling, the valence edge at Γ has three levels within 391 meV. With it, the second pair of levels there lies 245 meV lower than the first, and the third 1.24 eV lower. The closest fit to one threefold level has a split-off energy of 1.08 eV. That doesn't count as a value, since levels so far apart may be unrelated, and fit by chance.", "Without the coupling, the conduction edge at Γ has three levels within 138 meV. With it, the second pair of levels there lies 116 meV higher than the first, and the third 119 meV higher. The closest fit to one threefold level has a split-off energy of 3.7 meV. That doesn't count as a value, since the fit misses one of the levels by 13 meV.", "The remaining notes are on the crystal's structure and ground state.", "The crystal lies 29 meV per atom above another structure of this formula, one from OQMD in space group Pnma."]}, "run_times": {"this_property": ["r²SCAN single point, 2 runs (10 atoms): 6 s (3×3×3 k-mesh) and 9 s (5×5×5 k-mesh) on 4 vCPUs (AMD EPYC).", "r²SCAN single point with band energies, 2 runs (10 atoms, 3×3×3 k-mesh): 5 s (bands at 3 k-points) and 15 s (bands at 49 k-points) on 4 vCPUs (AMD EPYC).", "r²SCAN+SOC single point with band energies (10 atoms, 3×3×3 k-mesh, with a search for the band edges over many further k-points): 10 s on 16 vCPUs (AMD EPYC).", "Together these used 5.0 vCPU-minutes."]}}